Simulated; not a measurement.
{"material": "amorphous SiO₂/largely crystalline HfO₂ with an oxide layer of 50% Lu and 50% Pa", "family": "dipole layers between amorphous silica and largely crystalline hafnia", "design": {"dopant": "Lu", "codopant": "Pa", "share": 50}, "added_cations_1e14_per_cm2": {"Lu": 3.63, "Pa": 3.63}, "method": "Learned potentials made this structure. NEP89 quenched the two films, and PET-MAD relaxed them, and then, with every mass set to 25 u, melted the middle of the stack at 5000 K, held it at 3200 K for 4.5 ps, cooled it to 1400 K in 9 ps and then to 100 K, and relaxed it. r²SCAN at 500 eV (PAW, Γ point, dipole correction) then relaxed it for up to 12 steps, towards 0.12 eV/Å. Atoms tagged 0 stayed where the potentials put them, and those tagged 2 moved as one body. The undoped stacks' and crystalline oxides' values were calculated beforehand in the DFT code, with the same PAW files. A threshold shift is the vacuum step of a blank, which is the same stack with a layer of HfO₂, less this stack's.", "check_against_measurements": "This method missed its check: for six elements, differences between mean shifts were 0.32 V off, where 0.25 was allowed and predicting no change gives 0.44. That supports a large change's direction, and not its size. The other quantities are unchecked. No measured shift was compared for Lu. No measured shift was compared for Pa.", "limits": "There is no silicon channel, gate metal or fixed charge, and the layer was put at the interface by hand. The potentials have no explicit long-range electrostatics. PET-MAD's energies favour large dipoles more than r²SCAN's do, so it probably exaggerates differences between layers. The slab's free faces can set its gap. The melt's height is fixed by an assumed volume for each oxide, which the added thickness mostly repeats.", "note": "This is one small glass. Its step scatters from glass to glass by 0.6 to 1.2 V, depending on the layer, so only the mean of many is a prediction. A state's shares are as the DFT code divides it among the atoms, and another division would give other shares.", "zero_of_the_shifts": "The blank only adds HfO₂ to HfO₂, which should shift nothing, yet its vacuum step lies 0.26 ± 0.05 V from that of the stack with no layer, for an unknown cause. So the zero of these shifts is unsure by about that much, and those from the blank were mostly more negative than the measured ones.", "threshold_shift_of_all_cells_V": {"mean": 0.011, "standard_error": 0.061, "cells": 128, "mean_from_the_stack_with_no_layer": 0.276}, "r2SCAN": {"vacuum_step_hafnia_less_silica_eV": -1.578, "slab_gap_eV": 2.874, "highest_filled_state_shares": {"Si": 0.0, "O": 0.95, "Hf": 0.05, "Lu": 0.0, "Pa": 0.0}, "lowest_empty_state_shares": {"Si": 0.0, "O": 0.12, "Hf": 0.01, "Lu": 0.0, "Pa": 0.87}, "threshold_shift_V": -0.564, "largest_force_left_eV_per_angstrom": 0.077, "dopants": {"Lu": {"effective_coordination_number": 5.13, "oxygen_bond_angstrom": 2.176, "share_of_its_oxygens_on_Si": 0.47, "share_of_its_oxygens_on_Hf": 0.32}, "Pa": {"effective_coordination_number": 5.83, "oxygen_bond_angstrom": 2.194, "share_of_its_oxygens_on_Si": 0.41, "share_of_its_oxygens_on_Hf": 0.36}}, "Si_O_Si_bridges": 41, "oxygens_on_one_Si": 14, "O_O_bonds": 0}, "structure_from_the_learned_potentials": {"cell_angstrom": [10.5, 10.5, 30.0], "elements": "Si Si O O O Si O Si Si O O Si O O Si O O O O O O Si O O Si Si Si Si O O O Si O O O O Si O Si O O O O O Si O O O Si O O Si O Si O O Si O O O Si O Si O O O O O Si O Si O Hf O Hf O O O O O O O O O Hf Hf Hf Hf O O O O O O O Hf Hf Hf O O O O O Hf Hf O O O O Hf O Hf O O O Hf O Hf Hf O Hf O O Hf O O O O Hf Hf Hf O Hf O O O O O Hf O Hf O O O O O O Lu O O Pa Pa O Lu Lu O Pa O O O Lu O O Pa O O O O", "tags": "110100111011100001001011010000100110001000000011011111000101111100111011111111111121212121222112112221222221222212122122121212212121112121111222111111111111111111111111", "positions_angstrom": [[9.014, 2.871, 16.119], [5.802, 7.566, 9.798], [6.332, 1.3, 5.442], [3.371, 0.97, 12.335], [5.314, 8.679, 8.649], [4.929, 1.329, 6.295], [1.64, 1.698, 14.183], [8.486, 4.295, 10.714], [2.221, 4.984, 12.137], [9.841, 3.925, 7.169], [7.274, 4.402, 11.754], [7.91, 0.046, 13.17], [9.382, 3.06, 11.262], [1.359, 10.039, 5.688], [8.41, 9.022, 7.636], [3.289, 8.158, 5.868], [5.456, 6.79, 6.665], [8.995, 6.317, 13.276], [3.045, 9.826, 7.881], [9.927, 9.384, 7.207], [4.524, 6.634, 10.249], [8.284, 3.799, 7.63], [2.116, 9.409, 10.951], [1.434, 9.386, 13.385], [10.483, 0.13, 6.333], [10.09, 6.097, 12.105], [7.74, 1.018, 6.216], [6.879, 6.454, 7.359], [4.402, 2.863, 6.375], [0.426, 1.409, 7.204], [1.074, 1.787, 11.548], [3.821, 6.833, 6.648], [3.861, 0.31, 5.605], [4.191, 9.026, 12.553], [7.082, 9.574, 18.262], [8.003, 7.577, 7.031], [0.567, 2.962, 7.595], [3.082, 6.84, 8.126], [10.441, 2.144, 10.463], [7.867, 2.301, 7.202], [8.279, 9.181, 9.228], [9.19, 0.723, 5.462], [6.716, 6.516, 8.979], [3.444, 5.372, 6.021], [4.472, 10.071, 8.654], [1.948, 3.514, 7.02], [7.632, 9.029, 13.643], [4.315, 10.474, 10.196], [2.856, 9.693, 6.251], [0.631, 4.887, 12.48], [9.697, 0.847, 9.842], [3.477, 5.802, 9.355], [6.508, 8.054, 11.118], [6.338, 1.784, 15.156], [8.104, 3.951, 9.222], [0.556, 2.949, 9.213], [3.469, 4.04, 6.971], [5.283, 1.002, 16.064], [7.447, 10.14, 6.998], [5.748, 5.896, 13.633], [3.526, 10.055, 11.551], [0.715, 7.3, 12.129], [2.195, 1.983, 12.694], [2.848, 3.52, 12.622], [3.98, 4.497, 8.476], [5.157, 0.792, 7.829], [2.45, 5.285, 10.547], [7.832, 0.136, 11.541], [0.924, 8.928, 11.909], [7.414, 4.981, 6.934], [8.889, 10.077, 10.446], [9.978, 9.253, 11.307], [7.585, 6.554, 20.114], [0.842, 2.152, 19.038], [8.986, 9.317, 18.738], [7.652, 1.986, 16.117], [0.917, 7.336, 18.405], [9.175, 3.926, 17.338], [9.228, 8.038, 20.681], [4.322, 4.708, 19.634], [1.899, 0.304, 16.781], [8.754, 7.25, 18.17], [2.389, 9.574, 24.55], [4.145, 0.639, 19.311], [2.386, 2.889, 23.024], [0.859, 4.029, 20.147], [5.886, 8.138, 23.03], [5.606, 0.395, 17.94], [4.137, 6.735, 22.544], [8.848, 0.661, 19.791], [9.388, 9.57, 24.555], [7.636, 9.257, 22.737], [2.386, 1.513, 24.497], [9.658, 2.886, 20.89], [3.564, 6.961, 18.463], [4.139, 0.224, 24.122], [10.06, 5.704, 17.718], [0.697, 7.244, 20.409], [2.387, 6.764, 24.5], [0.637, 9.257, 22.734], [0.64, 6.736, 22.543], [5.873, 2.758, 21.005], [0.637, 4.007, 22.732], [5.887, 2.89, 23.024], [7.638, 0.223, 24.123], [2.384, 4.322, 24.551], [7.635, 6.737, 22.544], [5.851, 7.433, 20.892], [4.136, 1.486, 22.54], [7.637, 5.473, 24.123], [0.639, 1.485, 22.539], [9.387, 2.889, 23.024], [9.652, 9.547, 16.881], [5.888, 4.318, 24.553], [6.477, 2.035, 18.669], [4.136, 5.473, 24.125], [7.638, 1.485, 22.54], [5.329, 7.422, 17.181], [0.638, 5.473, 24.122], [9.387, 6.76, 24.497], [0.185, 0.984, 20.425], [4.137, 4.008, 22.736], [0.597, 9.715, 19.532], [9.387, 8.139, 23.028], [2.529, 8.06, 20.841], [4.14, 9.26, 22.733], [9.387, 1.509, 24.493], [7.568, 4.621, 19.961], [2.388, 8.14, 23.027], [4.161, 2.514, 19.98], [0.638, 0.224, 24.12], [4.4, 9.199, 17.515], [4.021, 6.527, 20.452], [9.046, 3.556, 14.642], [5.886, 9.567, 24.558], [10.02, 5.576, 19.905], [9.388, 4.32, 24.551], [10.1, 8.483, 14.591], [7.629, 2.667, 20.115], [3.586, 2.926, 18.072], [3.359, 4.924, 17.744], [5.888, 1.508, 24.492], [7.638, 4.008, 22.734], [5.884, 6.759, 24.499], [6.371, 8.11, 15.629], [2.85, 5.954, 13.291], [2.384, 2.828, 20.929], [4.079, 4.612, 14.533], [10.274, 1.855, 16.241], [2.63, 4.094, 15.958], [8.483, 7.755, 15.576], [0.432, 0.054, 15.068], [7.704, 5.809, 15.698], [1.349, 7.188, 14.481], [5.847, 7.988, 13.05], [9.352, 0.513, 13.763], [2.297, 8.998, 17.941], [6.78, 1.039, 13.782], [2.192, 8.235, 16.05], [9.363, 5.689, 10.732], [1.724, 2.46, 17.05], [10.45, 6.333, 15.902], [2.037, 5.605, 20.603], [7.461, 4.717, 13.872], [1.321, 4.572, 18.179], [5.786, 3.252, 14.658], [4.546, 5.784, 16.311], [6.341, 6.631, 18.561]]}, "structure_after_r2SCAN": {"cell_angstrom": [10.5, 10.5, 30.0], "elements": "Si Si O O O Si O Si Si O O Si O O Si O O O O O O Si O O Si Si Si Si O O O Si O O O O Si O Si O O O O O Si O O O Si O O Si O Si O O Si O O O Si O Si O O O O O Si O Si O Hf O Hf O O O O O O O O O Hf Hf Hf Hf O O O O O O O Hf Hf Hf O O O O O Hf Hf O O O O Hf O Hf O O O Hf O Hf Hf O Hf O O Hf O O O O Hf Hf Hf O Hf O O O O O Hf O Hf O O O O O O Lu O O Pa Pa O Lu Lu O Pa O O O Lu O O Pa O O O O", "tags": "110100111011100001001011010000100110001000000011011111000101111100111011111111111121212121222112112221222221222212122122121212212121112121111222111111111111111111111111", "positions_angstrom": [[8.845, 2.9, 16.006], [5.783, 7.555, 9.796], [6.332, 1.3, 5.442], [3.293, 1.077, 12.279], [5.314, 8.679, 8.649], [4.929, 1.329, 6.295], [1.562, 1.732, 14.198], [8.448, 4.383, 10.686], [2.093, 5.062, 12.08], [9.841, 3.925, 7.169], [7.203, 4.5, 11.681], [7.806, 0.126, 13.103], [9.373, 3.188, 11.27], [1.359, 10.039, 5.688], [8.41, 9.022, 7.636], [3.289, 8.158, 5.868], [5.456, 6.79, 6.665], [8.848, 6.415, 13.198], [3.045, 9.826, 7.881], [9.927, 9.384, 7.207], [4.512, 6.609, 10.245], [8.284, 3.799, 7.63], [2.075, 9.493, 10.887], [1.378, 9.498, 13.312], [10.483, 0.13, 6.333], [9.968, 6.232, 12.046], [7.74, 1.018, 6.216], [6.879, 6.454, 7.359], [4.402, 2.863, 6.375], [0.426, 1.409, 7.204], [0.94, 1.767, 11.568], [3.821, 6.833, 6.648], [3.861, 0.31, 5.605], [4.108, 9.131, 12.549], [6.867, 9.586, 18.235], [8.003, 7.577, 7.031], [0.567, 2.962, 7.595], [3.082, 6.84, 8.126], [10.358, 2.206, 10.454], [7.867, 2.301, 7.202], [8.279, 9.181, 9.228], [9.19, 0.723, 5.462], [6.716, 6.516, 8.979], [3.444, 5.372, 6.021], [4.472, 10.071, 8.654], [1.948, 3.514, 7.02], [7.526, 9.112, 13.603], [4.311, 10.515, 10.186], [2.856, 9.693, 6.251], [0.511, 5.035, 12.463], [9.538, 0.973, 9.797], [3.458, 5.8, 9.343], [6.451, 8.059, 11.131], [6.178, 1.833, 15.066], [8.104, 3.951, 9.222], [0.556, 2.949, 9.213], [3.469, 4.04, 6.971], [5.124, 1.009, 15.936], [7.447, 10.14, 6.998], [5.598, 5.924, 13.567], [3.468, 10.149, 11.516], [0.602, 7.422, 12.04], [2.074, 2.023, 12.689], [2.673, 3.587, 12.6], [3.98, 4.497, 8.476], [5.157, 0.792, 7.829], [2.366, 5.327, 10.498], [7.705, 0.194, 11.482], [0.866, 9.046, 11.84], [7.414, 4.981, 6.934], [8.8, 10.17, 10.407], [9.924, 9.436, 11.296], [7.391, 6.549, 19.972], [0.592, 2.259, 18.84], [8.788, 9.359, 18.617], [7.465, 2.052, 16.053], [0.735, 7.431, 18.291], [9.031, 3.968, 17.21], [9.019, 8.07, 20.516], [4.082, 4.705, 19.523], [1.661, 0.353, 16.803], [8.561, 7.307, 17.964], [2.164, 9.586, 24.394], [3.872, 0.617, 19.137], [2.162, 2.902, 22.868], [0.632, 4.072, 19.986], [5.662, 8.151, 22.874], [5.4, 0.391, 17.821], [3.912, 6.748, 22.388], [8.66, 0.708, 19.643], [9.164, 9.582, 24.398], [7.412, 9.27, 22.581], [2.162, 1.526, 24.341], [9.449, 2.925, 20.741], [3.385, 6.996, 18.319], [3.914, 0.237, 23.966], [9.888, 5.769, 17.559], [0.487, 7.251, 20.276], [2.163, 6.776, 24.343], [0.413, 9.269, 22.578], [0.416, 6.749, 22.387], [5.633, 2.765, 20.854], [0.412, 4.02, 22.575], [5.663, 2.903, 22.868], [7.414, 0.235, 23.967], [2.16, 4.334, 24.395], [7.411, 6.75, 22.388], [5.636, 7.442, 20.74], [3.912, 1.498, 22.384], [7.413, 5.486, 23.967], [0.415, 1.498, 22.382], [9.163, 2.902, 22.868], [9.338, 9.601, 16.688], [5.664, 4.331, 24.397], [6.239, 2.037, 18.55], [3.912, 5.486, 23.969], [7.414, 1.498, 22.384], [5.182, 7.424, 17.056], [0.414, 5.485, 23.966], [9.163, 6.773, 24.341], [0.009, 1.07, 20.246], [3.913, 4.02, 22.58], [0.401, 9.81, 19.355], [9.163, 8.152, 22.872], [2.321, 8.101, 20.65], [3.916, 9.272, 22.577], [9.163, 1.522, 24.337], [7.36, 4.618, 19.853], [2.164, 8.152, 22.871], [3.93, 2.516, 19.826], [0.414, 0.237, 23.964], [4.234, 9.2, 17.342], [3.82, 6.539, 20.307], [8.871, 3.6, 14.539], [5.662, 9.58, 24.402], [9.794, 5.618, 19.732], [9.164, 4.332, 24.395], [9.999, 8.559, 14.436], [7.403, 2.66, 19.994], [3.378, 2.943, 17.914], [3.186, 4.948, 17.606], [5.664, 1.52, 24.335], [7.414, 4.02, 22.578], [5.66, 6.771, 24.343], [6.224, 8.163, 15.528], [2.749, 6.05, 13.203], [2.126, 2.796, 20.756], [3.941, 4.651, 14.409], [10.078, 1.861, 16.106], [2.441, 4.194, 15.813], [8.354, 7.869, 15.451], [0.318, 0.042, 15.001], [7.595, 5.91, 15.568], [1.229, 7.249, 14.406], [5.718, 8.039, 13.051], [9.246, 0.587, 13.709], [2.173, 9.081, 17.918], [6.653, 1.1, 13.698], [1.915, 8.415, 15.981], [9.293, 5.797, 10.658], [1.52, 2.537, 16.856], [10.317, 6.415, 15.776], [1.819, 5.628, 20.486], [7.32, 4.788, 13.782], [1.151, 4.666, 18.032], [5.648, 3.307, 14.57], [4.382, 5.82, 16.183], [6.152, 6.579, 18.433]]}, "run_times": ["melt and quench of 2 cells with the learned potential PET-MAD, 64 runs (168 atoms): 2,762 to 5,632 s each on 4 vCPUs (AMD EPYC, Intel Xeon).", "r²SCAN relaxation, 128 runs (168 atoms): 359 to 2,607 s each on 16 vCPUs (AMD EPYC, Intel Xeon).", "HSE06 single point, 4 runs (168 atoms): 468 to 1,078 s each on 16 vCPUs (AMD EPYC, Intel Xeon)."]}